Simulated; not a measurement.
{"step": "N2H4* + Cl* → NH2NH* + HCl*", "face": "W(110)", "about": "Part of a network of reactions for the thermal atomic layer deposition of W on itself. The slab was cut from the crystal at rev-vdW-DF2's lattice (a = 3.172 Å), and is 6.7 Å thick, with its lowest 50% of atoms held. In rev-vdW-DF2's tests of this slab with Cl, CO and an adatom, a finer k-mesh than the energies' moved an energy of adsorption by up to 0.04 eV (2.1%), a wider cell (where the site was the same) by 0.010 eV (0.5%), and more held layers by 0.02 eV (0.8%), where the percentages are of those energies' mean size.", "method": "Plane-wave PAW DFT in our DFT code. rev-vdW-DF2 made the structures and vibrations, from starts that learned potentials proposed, and r²SCAN+rVV10, optB88-vdW and RPBE are single points on those structures. optB88-vdW is close kin to rev-vdW-DF2, so their agreement shows little, and RPBE has no dispersion, so it binds large fragments too weakly. A star marks what is adsorbed. Each fragment is alone in its cell on a clean face, where a film that grows is crowded and rough. Energies are electronic, with no zero-point energy unless they say so. The slab is W64, with its lowest 32 atoms held, in a cell of 1.14 nm² by 22.5 Å, with a dipole correction. Its k-mesh is 3×3 for structures and 3×3 for energies, which are extrapolated from a Gaussian smearing of 0.2 eV. Each energy had a search for lower electronic states. rev-vdW-DF2's also tested for a magnet, and the other methods have spin only where it found one. Wavenumbers are with the slab held still, so by the reduced mass the stretch of a bond to one of its atoms is too low, by up to about half where that atom is much the lighter. Reactants and products are each at their lowest found, and apart, from runs that aren't among those timed here. Atoms count as bonded within 1.22 times the sum of their covalent radii plus 0.1 Å, and hollows of different stacking aren't told apart.", "search": "The learned potential PET-MAD began 36 scans and 80 guesses with the bonds half made, and refined the lowest, which it also tried at 24 other places. Another learned potential climbed from 32 copies of the lowest tops. DFT tried 1 of the lowest paths, and a lower one may exist. Moves between sites and conformers are taken to be faster than the step. One calculator jumped between all these structures, which is the likely cause of any warning on its trajectory's energy.", "known_errors": ["Against 15 barriers of small molecules on Ru, Rh, Ir and NiAl, derived from measurements (three are those of functionals that match molecular beams, one of them RPBE), the mean absolute error was 0.41 eV (46% of the mean size) in rev-vdW-DF2, 0.50 (55%) in r²SCAN+rVV10, 0.35 (39%) in optB88-vdW and 0.16 (18%) in RPBE. On average rev-vdW-DF2 put the 7 from the gas 0.56 eV (77%) too low, the 5 splittings on the surface 0.29 eV (31%) too low and the 3 recombinations 0.28 eV (22%) too high. In rev-vdW-DF2, 29 differences between them of over 0.2 eV (0.87 on average) were 58% off, and 86% had the right sign. So rev-vdW-DF2 missed our pass mark (0.2 eV and 25%, with differences under 50% off and 85% right in sign). RPBE met it. Trends between faces are barely tested. No measured case had a halogen, a precursor or a large ligand, or was on Mo or a silicide.", "A random 162 steps were searched again on PET-MAD alone, about three times as hard and from another seed. In rev-vdW-DF2 its top was over 0.1 eV lower (about 14% of a typical barrier) in 24, and that much higher in 11. Only 10 of the lower ones were converged saddles that lead to the products, and those were at most 0.5 eV lower.", "As a test of the program alone, VASP made r²SCAN+rVV10 single points on the same structures for 1099 steps of smaller fragments without spin. Its barriers differed from our DFT code's by a mean 0.004 eV (0.6% of their mean size), and by at most 0.03."], "outcome": "The top is a saddle that was converged on DFT's forces, with a negative curvature along its mode. DFT relaxations from its two sides gave the structures before and after it. Those could stop at 0.05 eV/Å, so either may be a shelf and no true minimum.", "top_above_the_reactants_eV": {"rev-vdW-DF2": 1.55, "r²SCAN+rVV10": 1.69, "optB88-vdW": 1.51, "RPBE": 1.49, "range": "0.20 eV, 13% of their mean size (0.18 eV without RPBE)"}, "reaction_energy_eV": {"rev-vdW-DF2": 1.04, "r²SCAN+rVV10": 1.15, "optB88-vdW": 1.01, "RPBE": 0.96, "range": "0.19 eV, 18% of their mean size (0.14 eV without RPBE)", "signs": "agree"}, "rates": {"about": "By transition-state theory, at kT/h over the highest in free energy of the top and the two sides, with no tunnelling, diffusion or count of equivalent paths. Where two fragments meet, a constant is per site, and is to be multiplied by both coverages. The adsorbate's atoms vibrate harmonically on a rigid slab, with imaginary modes and those under 50 cm⁻¹ raised to that, which understates the entropy of what is loosely bound.", "°C": [200, 300, 400], "forward": {"rev-vdW-DF2_zero_point_change_to_the_top_eV": -0.18, "rev-vdW-DF2_prefactor_over_the_top_at_300_°C_per_s": "1.3e+13", "log10_rate_constant_per_s": {"rev-vdW-DF2": [-1.5, 1.1, 2.9], "r²SCAN+rVV10": [-3.0, -0.1, 1.9], "optB88-vdW": [-1.1, 1.4, 3.2], "RPBE": [-0.9, 1.6, 3.4], "range": [2.1, 1.7, 1.5], "range_without_RPBE": [1.9, 1.5, 1.3]}}, "backward": {"rev-vdW-DF2_zero_point_change_to_the_top_eV": -0.05, "rev-vdW-DF2_prefactor_over_the_top_at_300_°C_per_s": "1.2e+12", "log10_rate_constant_per_s": {"rev-vdW-DF2": [7.2, 8.0, 8.6], "r²SCAN+rVV10": [6.9, 7.8, 8.4], "optB88-vdW": [7.3, 8.1, 8.7], "RPBE": [6.9, 7.8, 8.4], "range": [0.4, 0.3, 0.3], "range_without_RPBE": [0.4, 0.3, 0.3]}}}, "in_rev-vdW-DF2": {"apart": {"N2H4*": "N to 1 W (×2)", "Cl*": "Cl to 3 W", "HCl*": "Cl to 1 W", "NH2NH*": "N to 2 W; N to 1 W"}, "along_the_path": {"before": {"eV_against_the_top_on_the_structures_mesh": -1.53, "parting_N1–H3_Å": 1.03, "forming_H3–Cl7_Å": 2.96, "bonded": "N to 1 W (×2); Cl to 3 W"}, "top": {"eV_against_the_top_on_the_structures_mesh": 0.0, "parting_N1–H3_Å": 1.49, "forming_H3–Cl7_Å": 1.46, "bonded": "N to 2 W; N to 1 W"}, "after": {"eV_against_the_top_on_the_structures_mesh": -0.62, "parting_N1–H3_Å": 3.18, "forming_H3–Cl7_Å": 1.39, "bonded": "N to 2 W; N to 1 W"}}, "at_the_top": {"bonds_to_the_slab_Å": {"N1–W(s)": [2.21, 2.43], "N4–W(s)": [2.28]}, "own_bonds_Å": {"N1–H2": 1.03, "N1–N4": 1.47, "N4–H5": 1.03, "N4–H6": 1.03, "H3–Cl7": 1.46}, "bader_charge_e": -0.61, "bader_charges_e": {"N1": -0.85, "H2": 0.37, "H3": 0.36, "N4": -0.75, "H5": 0.38, "H6": 0.38, "Cl7": -0.5}, "work_function_eV": {"clean": 5.02, "with_it": 4.36}, "d_band_centre_of_the_bonded_atoms_when_clean_eV": 0.0, "largest_move_of_a_slab_atom_Å": 0.08, "wavenumbers_cm-1": "438i 33 59 172 206 242 332 403 592 633 765 849 996 1090 1191 1206 1282 1547 3232 3240 3339", "structure_Å": "N1 0.00 0.00 1.86; H2 -0.69 0.15 2.61; H3 0.33 -1.35 2.38; N4 1.27 0.68 2.18; H5 1.84 0.09 2.79; H6 1.07 1.57 2.65; Cl7 0.87 -2.58 2.96; W(s) 0.19 -1.60 0.05; W(s) -0.79 0.96 0.04; W(s) 2.06 0.97 0.06"}}, "run_times": ["a search for a fragment's poses with the learned potential PET-MAD (70 atoms): 84 s on 16 vCPUs (AMD EPYC).", "a search for a step's saddles with the learned potential PET-MAD (71 atoms): 1,929 s on 16 vCPUs (Intel Xeon).", "rev-vdW-DF2 search for a saddle and its ends in our DFT code, with the learned potential PET-MAD choosing the steps, 2 runs (71 atoms): 918 to 2,033 s each on 16 vCPUs (AMD EPYC, Intel Xeon).", "rev-vdW-DF2 relaxation of a slab in our DFT code (64 atoms): 78 s on 16 vCPUs (Intel Xeon).", "rev-vdW-DF2 single point on a slab in our DFT code, with a search for lower electronic states, 3 runs (64 to 71 atoms): 35 to 725 s each on 16 vCPUs (AMD EPYC, Intel Xeon).", "r²SCAN+rVV10 single point on a slab in our DFT code, with a search for lower electronic states, 2 runs (64 to 71 atoms): 130 to 196 s each on 16 vCPUs (AMD EPYC, Intel Xeon).", "optB88-vdW single point on a slab in our DFT code, with a search for lower electronic states, 2 runs (64 to 71 atoms): 53 to 75 s each on 16 vCPUs (AMD EPYC).", "RPBE single point on a slab in our DFT code, with a search for lower electronic states, 2 runs (64 to 71 atoms): 34 to 36 s each on 16 vCPUs (AMD EPYC).", "searches for saddles and their ends with a learned potential, and not DFT (71 atoms): 25 s on one shared H100.", "rev-vdW-DF2 force constants of an adsorbate by finite differences in our DFT code, 2 runs (71 atoms): 949 to 1,366 s each on 16 vCPUs (AMD EPYC, Intel Xeon)."]}